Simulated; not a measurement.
{"formula": "C8H6N2O4", "space_group": "C222_1", "property": "Bader charges", "method": {"name": "r²SCAN+rVV10, with Bader's analysis of the density", "program": "our DFT code", "known_error": "In our tests on over 100 crystals, our DFT code's and VASP's mean charges of an element differed by 0.01 e in the median, and by about 0.3 e at most, in perchlorates, where our DFT code's match a calculation with all the electrons."}, "notes": ["Sites are numbered by element in the order of the structure's list, and are given only where an element's atoms differ by 0.05 e or more.", "A Bader charge is not an oxidation state: in a salt it's usually smaller, and in an alloy it also counts how the atoms share the space.", "Our own script averages the atoms' charges, and gives any maximum of the density on a bond between two like atoms of a non-metal or metalloid to those atoms.", "The remaining notes are on the crystal's structure and ground state.", "In a crystal of molecules, the gap in r²SCAN+rVV10 was typically 35 to 45% narrower than by G₀W₀ in our tests."], "caution": "The crystal's structure or ground state is in some doubt; see the notes after the results.", "structure": {"cell": {"a": 4.147, "b": 17.345, "c": 10.355}, "sites": [["C", "8c", 0.1086, 0.2108, 0.1986], ["C", "8c", 0.1115, 0.349, 0.199], ["C", "8c", 0.1161, 0.4891, 0.195], ["C", "8c", 0.2192, 0.2796, 0.1472], ["H", "8c", 0.1273, 0.0654, 0.4798], ["H", "8c", 0.1065, 0.2192, 0.5695], ["H", "8c", 0.1981, 0.1567, 0.1609], ["O", "8c", 0.0305, 0.0811, 0.5663], ["O", "8c", 0.2043, 0.4488, 0.8516], ["N", "8c", 0.2213, 0.4196, 0.1535]], "relaxed_in": "r²SCAN+rVV10", "starting_structure": "a measured one from the Crystallography Open Database"}, "values": {"mean_charges_e": {"C": 0.47, "H": 0.28, "O": -0.98, "N": -0.78}, "charges_of_unlike_sites_e": {"C1": 0.0, "C2": 0.39, "C3": 1.5, "C4": 0.01, "H1": 0.66, "H2": 0.1, "H3": 0.09, "O1": -0.75, "O2": -1.21}, "mean_basin_volumes_Å3": {"C": 9.0, "H": 4.7, "O": 16.1, "N": 9.7}}, "ground_state": {"method": "r²SCAN+rVV10", "program": "our DFT code", "energy_above_hull_meV_per_atom": 365, "magnetic_order": "none"}, "notes_on_the_results": {"notes": ["The remaining notes are on the crystal's structure and ground state.", "Its volume ends 5% smaller than in the measured structure from which it began. The calculation leaves out thermal and zero-point expansion.", "Another structure of this formula, a measured one (COD 2005476) in space group P-1, made of separate C₄H₃O₂N molecules, lies 113 meV per atom below the crystal."]}, "run_times": {"this_property": ["Our DFT code, r²SCAN+rVV10 single point with Bader charges (40 atoms, 120 k-points): 22 s on 16 vCPUs (AMD EPYC)."]}}